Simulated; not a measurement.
{"formula": "CsPbF3", "space_group": "R3c", "property": "Raman spectrum", "method": {"name": "harmonic modes at Γ, from force constants, Born charges and Raman tensors by perturbation theory in r²SCAN, with Placzek's formula for a powder's areas at 532 nm and 300 K, off resonance", "program": "The DFT code, with our own scripts for the modes, their symmetries and their areas", "known_error": "In our tests on 40 insulators, half of 110 measured Raman lines were met within 1.4%, and nine in ten within 7%; the line of largest area was the one that is measured strongest in 8 of 10 crystals (whose spectra we took from memory), and no efficiency was set against a measured one."}, "notes": ["Strongest means of largest area. Widths aren't calculated, and a narrow line may stand taller.", "Only a few kinds of bond are examined in naming a mode's motion, so it may also stretch others.", "Polar modes are given at their transverse frequencies, with only the Raman area that is scattered within about 15 cm⁻¹ of those. Their longitudinal and oblique waves scatter at other frequencies, and are left out of the lines, the total and the shares.", "The vibrations are calculated without spin–orbit coupling, which can shift them with such heavy atoms.", "Stability away from Γ wasn't calculated.", "The remaining notes are on the crystal's structure and ground state.", "Without spin–orbit coupling, the gap in r²SCAN of a halide of Tl or Pb is typically about 10% too narrow.", "With spin–orbit coupling a gap in r²SCAN is usually too narrow, so it needn't be nearer the real one than the gap without."], "caution": "Some of these results are doubtful; see the notes after them.", "structure": {"cell": {"a": 6.911, "c": 16.019}, "sites": [["Cs", "6a", 0, 0, 0], ["Pb", "6a", 0, 0, 0.2495], ["F", "18b", 0.04, 0.4622, 0.008]], "relaxed_in": "r²SCAN", "starting_structure": "a measured one from the Crystallography Open Database"}, "values": {"lines_allowed_by_symmetry": 13, "strongest_line_cm-1": 159, "strongest_line_percent_of_area": 20, "strongest_line_efficiency_1e-9_per_cm_per_sr": 69, "total_efficiency_1e-9_per_cm_per_sr": 340, "lines": [{"frequency_cm-1": 59, "symmetry": "E", "area_percent_of_strongest": 2, "kinetic_energy_and_motion": "Cs 69%, F 30%"}, {"frequency_cm-1": 62, "symmetry": "E", "area_percent_of_strongest": 6, "kinetic_energy_and_motion": "Cs 64%, Pb 31%"}, {"frequency_cm-1": 66, "symmetry": "E", "area_percent_of_strongest": 62, "kinetic_energy_and_motion": "F 65%, Cs 30%"}, {"frequency_cm-1": 70, "symmetry": "A1", "area_percent_of_strongest": 12, "kinetic_energy_and_motion": "Cs 66%, Pb 27%"}, {"frequency_cm-1": 92, "symmetry": "A1", "area_percent_of_strongest": 74, "kinetic_energy_and_motion": "F 100%"}, {"frequency_cm-1": 98, "symmetry": "E", "area_percent_of_strongest": 9, "kinetic_energy_and_motion": "Pb 59%, F 37%"}, {"frequency_cm-1": 105, "symmetry": "E", "area_percent_of_strongest": 22, "kinetic_energy_and_motion": "F 97%"}, {"frequency_cm-1": 116, "symmetry": "E", "area_percent_of_strongest": 54, "kinetic_energy_and_motion": "F 69%, Pb 30%"}, {"frequency_cm-1": 121, "symmetry": "A1", "area_percent_of_strongest": 75, "kinetic_energy_and_motion": "F 93%"}, {"frequency_cm-1": 159, "symmetry": "E", "area_percent_of_strongest": 100, "kinetic_energy_and_motion": "F 87%; stretches Pb–F"}, {"frequency_cm-1": 171, "symmetry": "E", "area_percent_of_strongest": 25, "kinetic_energy_and_motion": "F 95%; stretches Pb–F"}, {"frequency_cm-1": 197, "symmetry": "A1", "area_percent_of_strongest": 56, "kinetic_energy_and_motion": "F 87%; stretches Pb–F"}, {"frequency_cm-1": 309, "symmetry": "E", "area_percent_of_strongest": 2, "kinetic_energy_and_motion": "F 99%; stretches Pb–F"}], "optical_modes_by_where_symmetry_allows_them": {"Raman and infrared": "4A1 + 9E", "neither Raman nor infrared": "5A2"}, "mean_electronic_permittivity": 2.78}, "ground_state": {"method": "r²SCAN", "program": "dft", "energy_above_hull_meV_per_atom": 0, "magnetic_order": "none"}, "notes_on_the_results": {"notes": ["The line at 121 cm⁻¹ is 75% as strong as the strongest, so the calculation's error could make them change places."]}, "run_times": {"this_property": ["r²SCAN DFPT Γ-point phonons, permittivity and Born charges with their ground state (10 atoms, 50 k-points, further k-points of its own for the field's response): 18 s on 16 vCPUs (AMD EPYC).", "r²SCAN DFPT Raman tensors and χ⁽²⁾ with their ground state (10 atoms, 3×3×3 k-mesh, 4×4×4 k-mesh for the density and further k-points of its own for the field's response): 98 s on 16 vCPUs (Intel Xeon).", "Together these used 31 vCPU-minutes."]}}